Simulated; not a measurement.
{"formula": "Bi3Ga5O12", "space_group": "Ia-3d", "property": "effective masses", "method": {"name": "r²SCAN without spin–orbit coupling or phonons, as the bare bands' conductivity masses, averaged over each edge's carriers at 300 K", "program": "The DFT code and BoltzTraP2 26.3.1", "known_error": "Without spin–orbit coupling, masses in compounds of Tl, Pb, Bi, Po or At can be far off, and in our tests on two lead chalcogenides were about four times the measured ones or more."}, "notes": ["The distance to the next band is the least at one k-point, among the states within 0.1 eV of the edge.", "Spin–orbit coupling on its heavy atoms can change the masses markedly.", "The remaining notes are on the crystal's structure and ground state.", "With spin–orbit coupling a gap in r²SCAN is usually too narrow, so it needn't be nearer the real one than the gap without."], "caution": "The crystal's structure or ground state is in some doubt; see the notes after the results.", "values": {"electron_mass_mₑ": 2.1, "electron_density_of_states_mass_mₑ": 7.6, "effective_density_of_conduction_states_at_300_K_per_cm3": 5.3e+20, "conduction_bottom_at": "P", "distance_to_the_next_conduction_band_eV": 0.0, "hole_mass_mₑ": 2.0, "hole_density_of_states_mass_mₑ": 3.0, "effective_density_of_valence_states_at_300_K_per_cm3": 1.3e+20, "valence_top_at": "Γ", "distance_to_the_next_valence_band_eV": 0.0}, "structure": {"cell": {"a": 12.534}, "sites": [["Bi", "24c", 0.125, 0, 0.25], ["Ga", "16a", 0, 0, 0], ["Ga", "24d", 0.375, 0, 0.25], ["O", "96h", 0.0311, 0.0514, 0.6478]], "relaxed_in": "r²SCAN", "starting_structure": "a calculated one from the Alexandria database"}, "ground_state": {"method": "r²SCAN", "program": "dft", "energy_above_hull_meV_per_atom": 25, "magnetic_order": "none"}, "notes_on_the_results": {"notes": ["Four bands meet at the conduction bottom, to within 5 meV.", "Two bands meet at the valence top, to within 5 meV.", "The remaining notes are on the crystal's structure and ground state.", "The ground state's band edges weren't searched for again with spin–orbit coupling, so its gap with that may be too wide.", "Without spin–orbit coupling, a wide gap in r²SCAN of an oxide of Bi is typically within about 10% of the measured edge of absorption."]}, "run_times": {"this_property": ["r²SCAN single point with band energies, 7 runs (80 atoms, 3×3×3 k-mesh): from 14 s (bands at 1 k-point) to 7.2 min (bands at 320 k-points) on 16 vCPUs (AMD EPYC), summing to 18 min.", "BoltzTraP2, band interpolation and Boltzmann transport (80 atoms, 20 bands, 161 irreducible k-points): 6 s on 4 vCPUs (AMD EPYC).", "Together these used 4.9 vCPU-hours."]}}